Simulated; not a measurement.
{"fragment": "SiClOCH(CH2N(CH3)2)(CH3)", "formula": "SiC5H12NOCl", "face": "NiSi(111)", "about": "Part of a network of reactions for the thermal atomic layer deposition of NiSi on itself. The slab was cut from the crystal at rev-vdW-DF2's lattice (a = 5.156, b = 3.364, c = 5.600 Å), and is 8.2 Å thick, with its lowest 57% of atoms held and Ni and Si outermost. In rev-vdW-DF2 it had the lowest surface energy, by only 1 to 3%, of 39 endings of 9 low-index faces that aren't polar, each in its smallest cell, at chemical potentials midway between those of the film's equilibria with its two neighbouring solids. In rev-vdW-DF2's tests of this slab with Cl, CO and an adatom, a finer k-mesh than the energies' moved an energy of adsorption by up to 0.01 eV (0.8%), a wider cell (where the site was the same) by 0.009 eV (0.7%), and more held layers by 0.03 eV (2.3%), where the percentages are of those energies' mean size.", "method": "Plane-wave PAW DFT. rev-vdW-DF2 made the structures and vibrations, from starts that learned potentials proposed, and r²SCAN+rVV10, optB88-vdW and RPBE are single points on those structures. optB88-vdW is close kin to rev-vdW-DF2, so their agreement shows little, and RPBE has no dispersion, so it binds large fragments too weakly. A star marks what is adsorbed. Each fragment is alone in its cell on a clean face, where a film that grows is crowded and rough. Energies are electronic, with no zero-point energy unless they say so. The slab is Ni42Si48, with its lowest 51 atoms held, in a cell of 1.16 nm² by 25 Å, with a dipole correction. Its k-mesh is 2×2 shifted for structures and 3×3 shifted for energies, which are extrapolated from a Gaussian smearing of 0.2 eV. Each energy had a search for lower electronic states. rev-vdW-DF2's also tested for a magnet, and the other methods have spin only where it found one. Free molecules and solids were relaxed in rev-vdW-DF2 too, in cells and meshes of their own, and each method has one cutoff for them and the slab. Atoms count as bonded within 1.22 times the sum of their covalent radii plus 0.1 Å, and hollows of different stacking aren't told apart. Wavenumbers are with the slab held still, so by the reduced mass the stretch of a bond to one of its atoms is too low, by up to about half where that atom is much the lighter.", "search": "The learned potential PET-MAD relaxed 112 starts, which were made by docking it at random sites. It then tried 96 changes to the lowest. Another learned potential relaxed 144 more starts. DFT relaxed 5 of the proposed structures.", "known_errors": ["Against 9 binding energies of H, O and small molecules on Ru, Rh and Ir, derived from measurements, the mean absolute error was 0.33 eV (29% of the mean size) in rev-vdW-DF2, 0.49 (43%) in r²SCAN+rVV10, 0.33 (29%) in optB88-vdW and 0.29 (25%) in RPBE. In rev-vdW-DF2, all of them were too strong. RPBE's error is mostly that of NH₃ and two alkanes, which it binds too weakly or not at all. In rev-vdW-DF2, 7 differences between them of over 0.2 eV (0.61 on average) were 25% off, and 100% had the right sign. So rev-vdW-DF2 missed our pass mark (0.2 eV and 25%, with differences under 50% off and 85% right in sign). Trends between faces are barely tested. No measured case had a halogen, a precursor or a large ligand, or was on Mo or a compound.", "A random 75 early fragments were searched again, about three times as hard and from another seed. In rev-vdW-DF2 that found a state over 0.1 eV lower (3% of a mean formation energy) in 6 of them, by at most 0.8 eV. The larger ones among them had had about 50 to 65 starts on PET-MAD, where later ones have 112."], "first_starts_that_became_something_else_on_PET-MAD": {"SiOCH(CH2N(CH3)2)(CH3)* + Cl*": 14, "cyclo[CH(CH3)CH2N(CH3)2SiClO]*": 5, "cyclo[CH(CH3)CH2N(CH3)2SiO]* + Cl*": 2, "dmap* + Cl* + Si*": 1}, "formation_energy_eV": {"reaction": "5 CH4(g) + NH3(g) + H2O(g) + SiH4(g) + HCl(g) → SiClOCH(CH2N(CH3)2)(CH3)* + 9 H2(g)", "rev-vdW-DF2": 1.04, "r²SCAN+rVV10": 1.3, "optB88-vdW": 0.9, "RPBE": 4.13, "range": "3.23 eV, 175% of their mean size (0.40 eV without RPBE)", "signs": "agree"}, "in_rev-vdW-DF2": {"bonded": "N to 1 Si; Si to 2 Si", "bonds_to_the_slab_Å": {"N10–Si(s)": [2.07], "Si20–Si(s)": [2.4, 2.42]}, "own_bonds_Å": {"C1–C5": 1.52, "C5–C7": 1.54, "C7–N10": 1.51, "N10–C11": 1.49, "N10–C15": 1.49, "C5–O19": 1.43, "O19–Si20": 1.66, "Si20–Cl21": 2.12}, "bader_charge_e": -0.17, "bader_charges_e": {"C1": 0.03, "C5": 0.51, "C7": 0.26, "N10": -1.11, "C11": 0.27, "C15": 0.26, "O19": -1.35, "Si20": 1.4, "Cl21": -0.75}, "work_function_eV": {"clean": 4.92, "with_it": 4.01}, "largest_move_of_a_slab_atom_Å": 0.17, "wavenumbers_cm-1": "56 67 78 98 103 113 164 173 189 211 228 241 259 301 307 326 343 365 435 442 468 487 503 704 809 860 883 945 988 996 1050 1078 1085 1105 1142 1172 1206 1263 1276 1315 1350 1367 1381 1400 1416 1421 1426 1434 1441 1446 1454 2860 2912 2931 2938 2952 2960 3007 3024 3024 3028 3042 3050", "poses_and_their_eV_above_it_on_the_structures_mesh": [["N to 1 Si; Si to 2 Si", 0.0], ["N to 1 Si; Si to 2 Si", 0.14], ["N to 1 Si; O to 1 Si; Si to 2 Ni and 3 Si", 0.21], ["N to 1 Si; O to 1 Si; Si to 1 Ni and 3 Si", 0.26]], "structure_Å": "C1 0.00 0.00 3.70; H2 -0.37 1.03 3.67; H3 -0.22 -0.43 4.69; H4 1.09 0.03 3.57; C5 -0.61 -0.86 2.61; H6 -0.37 -0.41 1.63; C7 -2.13 -1.08 2.72; H8 -2.37 -2.05 2.24; H9 -2.41 -1.15 3.79; N10 -3.06 -0.08 2.08; C11 -2.80 1.31 2.56; H12 -3.59 1.97 2.18; H13 -2.81 1.32 3.66; H14 -1.84 1.67 2.17; C15 -4.45 -0.44 2.50; H16 -4.66 -1.48 2.20; H17 -5.16 0.24 2.03; H18 -4.53 -0.35 3.60; O19 -0.01 -2.15 2.72; Si20 0.43 -3.38 1.69; Cl21 0.74 -4.86 3.17; Si(s) -2.95 -0.15 0.01; Si(s) -0.95 -4.16 -0.14; Si(s) 2.17 -3.28 0.06"}, "run_times": ["a search for a fragment's poses with the learned potential PET-MAD (111 atoms): 900 s on 16 vCPUs (AMD EPYC).", "relaxations with a learned potential, and not DFT (111 atoms): 31 s on one shared H100.", "rev-vdW-DF2 relaxation of a slab, 6 runs (90 to 111 atoms): 40 to 250 s each on 16 vCPUs (AMD EPYC, Intel Xeon).", "rev-vdW-DF2 single point on a slab, with a search for lower electronic states, 3 runs (90 to 111 atoms): 27 to 464 s each on 16 vCPUs (AMD EPYC, Intel Xeon).", "r²SCAN+rVV10 single point on a slab, with a search for lower electronic states, 2 runs (90 to 111 atoms): 126 to 227 s each on 16 vCPUs (AMD EPYC).", "optB88-vdW single point on a slab, with a search for lower electronic states, 2 runs (90 to 111 atoms): 44 to 204 s each on 16 vCPUs (AMD EPYC, Intel Xeon).", "RPBE single point on a slab, with a search for lower electronic states, 2 runs (90 to 111 atoms): 29 to 37 s each on 16 vCPUs (AMD EPYC).", "rev-vdW-DF2 force constants of an adsorbate by finite differences in the DFT code, 4 runs (111 atoms): 504 to 2,412 s each on 16 vCPUs (AMD EPYC, Intel Xeon)."]}